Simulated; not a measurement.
{"formula": "VRh2Pt4", "space_group": "C2/m", "property": "orbital make-up of the electronic states", "method": {"name": "r²SCAN, with Löwdin's projections of the states", "program": "our DFT code", "known_error": "In our tests on 61 crystals, our DFT code and VASP agreed within 0.05 eV on a centre and 1 point on a share nine times in ten, but another choice of orbitals often changes a share by 10 to 60% of itself, and typically moves a centre by 0.1 eV, or by 0.3 for an early metal's d and 0.7 for a metal's p."}, "notes": ["Our DFT code projects the states on free atoms' orbitals, made orthogonal by Löwdin's method, and our own script averages over energy, so counts and shares are approximate.", "A shell's centre is the mean energy of the middle 80% of its filled states, over all its element's atoms, and its marks are the means around their 10% and 90% points. Its count includes its share of the bonds, so a formally empty shell has one too.", "Energies are from the Fermi level, and states are counted down to −12 eV, or −17 for V 3d. A shell may have gaps between its marks, so its centre is a mean and needn't be a level. Weight in a distant band can pull a mark far out, and the centre too.", "Densities of states are of both spins, and are converged to about 5%, except beside narrow peaks and in dips. Those at the Fermi level are averaged over about 0.1 eV, so beside a steep edge they take in its tail.", "The rest of the states lies in shells that aren't named, such as most elements' outer s, or in no orbital, as between the atoms. Most metals' empty p shells aren't projected on, so their neighbours' counts and shares take in part of that weight.", "These states are calculated without spin–orbit coupling, which would split Pt 5d."], "caution": "The crystal's structure or ground state is in some doubt; see the notes after the results.", "structure": {"cell": {"a": 8.627, "b": 3.851, "c": 6.165, "beta": 98.61}, "sites": [["V", "2a", 0, 0, 0], ["Rh", "4i", 0.2876, 0, 0.8701], ["Pt", "4i", 0.146, 0, 0.4176], ["Pt", "4i", 0.4337, 0, 0.2773]], "relaxed_in": "r²SCAN", "starting_structure": "a calculated one from the Alexandria database"}, "values": {"filled_shells": {"V 3d": {"electrons_per_atom": 3.7, "centre_eV": -2.41, "lower_mark_eV": -5.4, "upper_mark_eV": -0.4}, "Rh 4d": {"electrons_per_atom": 8.2, "centre_eV": -2.95, "lower_mark_eV": -5.6, "upper_mark_eV": -0.7}, "Pt 5d": {"electrons_per_atom": 8.9, "centre_eV": -3.8, "lower_mark_eV": -6.2, "upper_mark_eV": -1.1}}, "states_at_the_fermi_level_per_eV_per_atom": 0.97, "mean_states_per_eV_per_atom_in_ranges_from_the_fermi_level": {"−1.5 to 0 eV": 1.07, "−0.3 to 0 eV": 0.98, "0 to 0.3 eV": 0.91, "0 to 1.5 eV": 1.03}, "shares_at_the_fermi_level_percent": {"Pt 5d": 45, "Rh 4d": 32, "V 3d": 16, "the rest": 7}, "states_at_the_fermi_level_per_eV_per_atom_of_its_element": {"V 3d": 1.06, "Rh 4d": 1.08, "Pt 5d": 0.77}}, "ground_state": {"method": "r²SCAN", "program": "our DFT code", "energy_above_hull_meV_per_atom": 50, "magnetic_order": "ferrimagnetic", "kind_of_order_is_decided_in_this_method": false}, "notes_on_the_results": {"notes": ["Within 1.5 eV of the Fermi level the density of states, per eV and atom and averaged over about 0.1 eV, is highest (1.23) at +1.25 eV. Within 1.5 eV of the Fermi level it is lowest (0.81) at the upper end of that range.", "The remaining notes are on the crystal's structure and ground state.", "The magnetic order is undecided, since the lowest states are too close to rank with confidence. DFT often gives a metal weak moments that the real one lacks, so this one's may not be real."]}, "run_times": {"this_property": ["Our DFT code, r²SCAN single point with density of states, 2 runs (7 atoms, 3,971-point k-mesh for the density of states, spin-polarised): 2.0 min (600 k-points) and 4.4 min (2,025 k-points) on 16 vCPUs (AMD EPYC)."]}}